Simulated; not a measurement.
{"material": "amorphous Hf₅₄Ta₂₅La₂₁ oxide", "nominal_atomic_percent": {"Hf": 17.88, "La": 6.95, "O": 66.89, "Ta": 8.28}, "how_its_cells_were_made": "The learned potential PET-MAD-S 1.6 cooled 6 melts of about 101 atoms (starting temperature 4100 to 4400 K) at 89 to 98 K/ps, with its pressure corrected to DFT's, to 45% of their starting temperature, and then to 300 K in a few ps. VASP, in r²SCAN+rVV10 without spin, then relaxed each glass's atoms and volume at 0 K. Springs kept the hot anions from pairing. So fast a quench leaves more disorder than a real glass has, and the composition may really crystallise or unmix.", "cell": "Number 3 of 6. One cell's values scatter about the glass's.", "atoms_in_the_cell": {"Hf": 18, "La": 6, "O": 65, "Ta": 8}, "structure": {"method": "A learned potential's quench, last relaxed in r²SCAN+rVV10 by our DFT code.", "cubic_cell_side_angstrom": 10.93, "positions_angstrom": {"Hf": [[10.35, 4.11, 9.52], [9.29, 0.03, 1.75], [9.2, 8.45, 4.48], [1.16, 0.02, 4.0], [0.94, 8.26, 2.2], [3.7, 0.59, 1.1], [2.48, 1.33, 6.9], [6.57, 10.31, 4.42], [5.99, 2.05, 5.98], [6.32, 6.2, 3.43], [8.17, 8.75, 7.62], [8.1, 4.77, 1.04], [3.03, 8.97, 10.05], [6.75, 3.5, 8.9], [5.41, 7.02, 8.77], [4.52, 4.91, 6.52], [0.38, 5.29, 3.46], [0.37, 7.07, 9.94]], "La": [[3.09, 3.02, 3.68], [3.1, 4.01, 9.76], [0.52, 9.29, 7.05], [6.06, 9.08, 1.39], [8.54, 5.47, 6.5], [3.69, 8.5, 5.24]], "O": [[10.57, 7.25, 3.42], [4.92, 5.64, 4.66], [1.93, 7.7, 0.43], [6.42, 4.04, 6.63], [1.08, 0.29, 8.2], [1.56, 1.75, 5.12], [5.13, 4.92, 8.59], [6.83, 7.76, 10.15], [7.57, 1.69, 9.65], [7.22, 1.33, 4.38], [8.0, 1.66, 1.81], [1.94, 10.53, 10.68], [0.01, 10.0, 2.37], [3.45, 4.63, 1.11], [7.76, 6.8, 1.55], [6.86, 4.31, 2.63], [4.76, 8.98, 8.96], [5.5, 1.95, 8.16], [6.69, 4.3, 10.69], [8.55, 4.17, 8.48], [5.32, 0.19, 10.66], [1.11, 5.31, 10.14], [1.64, 7.32, 6.04], [0.81, 3.01, 10.8], [2.27, 10.37, 5.81], [4.47, 6.95, 6.98], [2.19, 9.14, 3.5], [1.17, 3.67, 2.43], [10.82, 5.57, 7.93], [7.73, 9.36, 5.73], [5.67, 0.18, 2.62], [8.37, 9.58, 0.48], [9.49, 7.99, 9.16], [9.75, 4.4, 2.42], [3.91, 2.8, 6.26], [10.56, 9.89, 4.93], [4.78, 2.29, 1.69], [7.91, 6.71, 4.46], [5.0, 6.86, 1.98], [8.22, 9.75, 3.14], [10.26, 2.12, 8.8], [7.03, 10.36, 8.23], [2.94, 1.78, 10.61], [10.53, 5.1, 5.3], [7.93, 1.85, 6.88], [7.13, 7.04, 7.65], [9.57, 7.78, 6.41], [5.37, 2.87, 4.21], [10.55, 0.93, 0.32], [3.61, 0.1, 8.17], [9.31, 3.37, 0.2], [1.86, 2.57, 8.42], [1.62, 8.16, 8.84], [1.99, 4.84, 4.82], [2.5, 0.89, 2.65], [9.36, 5.84, 10.53], [3.86, 9.39, 0.97], [1.97, 6.42, 2.57], [2.65, 4.97, 7.44], [3.94, 6.82, 10.27], [5.69, 8.52, 3.85], [10.49, 1.46, 2.89], [5.29, 0.1, 5.81], [10.44, 7.9, 0.69], [9.51, 10.33, 7.96]], "Ta": [[5.36, 0.13, 8.83], [8.73, 1.09, 8.33], [8.59, 7.73, 10.89], [6.37, 2.15, 2.71], [1.19, 5.6, 6.45], [10.66, 2.78, 1.55], [3.38, 6.41, 1.19], [1.14, 1.22, 9.87]]}}, "density": {"method": "The volume that VASP's r²SCAN+rVV10 gave after the learned potential's quench.", "known_error": "It was 4% from the measured density (root mean square) in 45 oxide glasses and dense films.", "g_per_cm3": 8.31}, "thermal_conductivity": {"method": "Calculated by the harmonic theory of Allen and Feldman, in r²SCAN+rVV10 without spin, by our plane-wave PAW DFT code. That relaxed the cell's atoms again at its volume, to 0.003 eV/Å, and found its force constants by perturbation theory, at 500 eV and Γ. They were interpolated to 4×4×4 wavevectors, with the long-ranged forces of the Born charges. A mode's diffusivity sums its couplings to the others by the heat flux, and we gave that sum's delta function a Gaussian's standard deviation of 1.1 meV, which is four spacings of the lower half of the modes. The modes have Bose–Einstein statistics, and the structure is frozen at every temperature. Anharmonicity, the long free paths of sound waves, any electrons' heat and a film's interfaces are left out.", "known_error": "It usually reads low, and it failed its check on films. For about 55 bulk oxide glasses at room temperature, it gave a median 0.8 of the measured value, and 0.65 to 1.1 for eight in ten. About a quarter of those were measured as diffusivities, which we multiplied by our own heat capacities. For 19 oxide and nitride films the median was 0.8 too, but that range was 0.5 to 1.6, and it predicted the changes between one laboratory's films no better than assuming none. In–Zn and In–Ga–Zn oxides read 0.45 to 0.75, and no oxide of Hf or Zr could be checked. Other temperatures are nearly unchecked, and the cold values can be much lower still, as Si₃N₄'s was at 100 K.", "at_300_k_w_per_m_k": 0.761, "along_x_y_and_z_at_300_k_w_per_m_k": [0.78, 0.738, 0.765], "by_temperature_w_per_m_k": {"100 K": 0.389, "150 K": 0.528, "200 K": 0.632, "250 K": 0.707, "300 K": 0.761, "400 K": 0.829, "500 K": 0.866, "600 K": 0.889}}, "dielectric_response": {"method": "Perturbation theory in r²SCAN+rVV10 by our DFT code, on a shifted 2×2×2 mesh, with the ions' part from the harmonic modes at Γ. One soft mode can dominate that part in a cell.", "known_error": "These weren't themselves checked against measurements. In 356 oxide cells both constants were a median 2% above those of a method in VASP, whose static constant erred by about 25% against measured oxides. That one was 1.6 to 1.8 times too high for five of nine films with much La or Zr, and only 0.4 to 0.6 of the four highest measured constants, those of Nb₂O₅, SrTa₂O₆, LaLuO₃ and a bismuth borate.", "electronic_dielectric_constant": 4.26, "static_dielectric_constant": 20.0, "mean_born_charges_e": {"Hf": 5.05, "La": 4.37, "O": -2.48, "Ta": 5.49}}, "run_times": ["r²SCAN+rVV10 relaxation, perturbation theory with a field and Allen–Feldman sums in our DFT code (97 atoms): 777 s on 16 vCPUs (AMD EPYC)."]}